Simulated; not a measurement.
{"formula": "BaTiO3", "space_group": "R3m", "property": "point defect", "of": {"defect": "C on O's site"}, "method": {"name": "HSE06 supercell at one k-point, with the atoms relaxed from where r²SCAN left them after a search in PBEsol, and corrected for its size, with r²SCAN's changes of energy in a larger supercell of 130 atoms", "program": "VASP 6.6.1, with our DFT code for the band gap and the permittivities, and pydefect 0.10.1 for the correction", "known_error": "Only two deep acceptors' levels were checked, which were 0.06 and 0.13 eV deeper than measured; those tests had no larger supercell and no relaxation in the hybrid."}, "notes": ["Charges from +4 to −2 were calculated, in a supercell of 60 atoms whose images lie 9.8 Å apart. There, at one mean-value k-point, away from Γ, VASP relaxed 41 defect structures with PBEsol, and then, with r²SCAN, the best at each charge that the defect held. A relaxation stops, often at its first step in the second functional, once it is predicted to gain under 4 meV more in the first or 8 meV in the second, and that gain is counted. One that runs out of steps may have up to 50 meV left. The size correction (after Kumagai and Oba) uses a static permittivity of 24 to 46 by axis.", "In such a compound of Ti, HSE06's gap may be too wide as well as too narrow, and the levels' depths err with it.", "The remaining notes are on the crystal's structure and ground state.", "The gap in r²SCAN is typically 20 to 30% too narrow, by our tests."], "caution": "Some of these results are doubtful; see the notes after them.", "structure": {"cell": {"a": 5.68, "c": 6.994}, "sites": [["Ba", "3a", 0, 0, 0], ["Ti", "3a", 0, 0, 0.4865], ["O", "9b", 0.1635, 0.8365, 0.3496]], "relaxed_in": "r²SCAN", "starting_structure": "a measured one from the Crystallography Open Database"}, "values": {"host_band_gap_eV": 4.2, "stable_charges": null, "transition_levels": [{"charges": "+4/+1", "above_valence_band_eV": 2.74, "below_conduction_band_eV": 1.46}, {"charges": "+1/-2", "above_valence_band_eV": null, "below_conduction_band_eV": null}]}, "ground_state": {"method": "r²SCAN", "program": "our DFT code", "energy_above_hull_meV_per_atom": 0, "magnetic_order": "none"}, "notes_on_the_results": {"notes": ["VASP then relaxed the perfect cell and seven of the defect's structures in HSE06, on the same lattice. The perfect cell's atoms moved by up to 0.03 Å, which gained 0.13 eV, and the defect's structures were given the same moves beforehand. The valence-band top is the perfect cell's highest level, moved by r²SCAN's step from its k-point to the true top. The gap of 4.20 eV is HSE06's by our DFT code on r²SCAN's structure, plus the 0.24 eV by which relaxing widened it at the cell's k-point.", "The study in r²SCAN has these doubts. The closed shell at a charge of 0 came out unstable beside a stable open one, from whose structure it wasn't started. So a lower form or spin of it may have been missed, and its energy and levels aren't settled. That charge may be the lowest in mid-gap, so the energy there isn't settled. The hybrid started only from its structures, so a level beside a charge of 0 isn't settled here either.", "With r²SCAN, VASP also relaxed the states that are stable or nearly so in a larger supercell, of 130 atoms whose images lie 12.7 Å apart, and corrected them likewise. That changed their energies by +0.03 eV at +4, −0.07 eV at +3, −0.06 eV at +2, −0.05 eV at +1, −0.05 eV at 0, +0.07 eV at −1 and +0.13 eV at −2. HSE06 wasn't run in that cell, and its energies at those charges are given the same changes.", "As the Fermi level rises through the gap, the defect's charge seems to go from +4 to +1, then −2. (+4/+1) lies 2.74 eV above the valence-band top and 1.46 eV below the conduction-band bottom. It takes more than one electron at once (negative U), and there the charge +3 lies 0.65 eV higher and +2 lies 0.08 eV higher. (+1/−2) isn't settled, and came out 2.75 eV above the valence-band top and 1.45 eV below the conduction-band bottom. It takes more than one electron at once (negative U), and there the charge 0 lies 0.26 eV higher and −1 lies 0.07 eV higher.", "Counting from the valence-band top, the study from r²SCAN's energies, in HSE06's gap of 3.96 eV on r²SCAN's structure, has (+4/−1) at 2.55 eV; (−1/−2) at 2.69 eV. Not all of that study's levels are settled.", "At a charge of −2, it has 2 Ti at 1.88 Å, where O had 2 Ti at 1.84 to 2.20 Å. At a charge of +1, with one unpaired electron and 48% of the atoms' spin on one C, it has 1 O at 1.37 Å and 1 Ti at 2.09 Å, where O had 2 Ti at 1.84 to 2.20 Å, and lies 0.3 Å off the site, and one O atom has moved 1.2 Å towards the defect's site. At a charge of +4, it has 2 O at 1.27 to 1.30 Å and 1 Ti at 2.01 Å, where O had 2 Ti at 1.84 to 2.20 Å, and lies 0.9 Å off the site, and one O atom has moved 1.8 Å towards the defect's site.", "At a charge of 0 it can rearrange, but the best such structure that was found misses being stable by 0.26 eV where it comes nearest: it has 1 O at 1.45 Å and 2 Ti at 1.94 to 2.08 Å, where O had 2 Ti at 1.84 to 2.20 Å, and lies 0.3 Å off the site, and one O atom has moved 1.1 Å towards the defect's site.", "The defect's own relaxation in HSE06 gained 0.15 eV at +4, 0.07 eV at +3, 0.06 eV at +2, 0.05 eV at +1, 0.09 eV at 0, 0.03 eV at −1 and 0.06 eV at −2.", "The following capture's numbers are only for information, and aren't settled, since one of its two states isn't counted as stable. At a charge of +1 the defect can capture a hole from the valence-band top, which frees 2.66 eV. The atoms then move, by 2.2 amu^½ Å in mass-weighted distance, and give 1.06 eV to phonons, so the emission peaks at 1.59 eV. Of that relaxation, 0.34 eV is the correction for the cell's size, mostly for the ions' polarisation beyond it. The motion and its forces are only those within the cell. By the forces that set off that motion, the phonons' mean energy is 88 meV, and so the Huang–Rhys factor is 12. That makes the band 0.72 eV wide at half its height in the cold, and 0.75 eV at 300 K. The two states' parabolas cross 0.60 eV up, which is the classical barrier to capture without light. Any error in HSE06's gap passes into these energies. This capture is at the level (+2/+1), 2.66 eV above the valence-band top and 1.54 eV below the conduction-band bottom. That isn't among the levels above, since the state at a charge of +2 misses being stable by 0.08 eV where it comes nearest. In that state, it has 1 O at 1.27 Å and 1 Ti at 2.13 Å, where O had 2 Ti at 1.84 to 2.20 Å, and one O atom has moved 1.4 Å towards the defect's site.", "No charge more positive than +4 was calculated, though it may reach one, so a level may be missing. Only the nearest neighbours are listed, so longer bonds may be left out."]}, "run_times": {"this_property": ["Our DFT code, r²SCAN single point, 2 runs (5 atoms): 6 s (128 k-points) and 8 s (9×9×9 k-mesh) on 4 vCPUs (AMD EPYC).", "Our DFT code, HSE06 single point with band energies (5 atoms, 128 k-points, bands at 2 k-points): 14 s on 16 vCPUs (AMD EPYC).", "Our DFT code, r²SCAN single point with band energies (5 atoms, 250 k-points, bands at 4 k-points): 6 s on 4 vCPUs (AMD EPYC).", "Our DFT code, r²SCAN DFPT Γ-point phonons, permittivity and Born charges with their ground state (5 atoms, 128 k-points, 128-point k-mesh for the density and further k-points of its own for the field's response): 19 s on 4 vCPUs (AMD EPYC).", "pydefect, finite-size charge corrections, 52 runs: 2 to 3 s each on 4 vCPUs, summing to 1.9 min.", "Its runs, timed or not, include those on the perfect crystal, and the semilocal search for the defect's structures."]}}